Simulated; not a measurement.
{"formula": "Ba2LuInSe5", "space_group": "Cmc2_1", "property": "refractive index and optical absorption", "method": {"name": "r²SCAN+rVV10 by independent particles, moved to HSE06's gap, without excitons, local fields, phonons or spin–orbit coupling", "program": "dft", "known_error": "In our tests on 54 crystals with direct gaps over 1.2 eV, it missed the refractive index measured below the gap by 3% on average, while Abbe numbers were about a quarter too high, and absorption near the edge was often only half the measured."}, "notes": ["The onsets share the error of HSE06's gap. In our tests on 150 semiconductors to which it gave 1 to 4 eV, HSE06 missed the measured gap by 0.3 eV on average, and was up to about 1 eV too narrow in ionic ones.", "The remaining notes are on the crystal's structure and ground state.", "The gap in r²SCAN+rVV10 is typically 20 to 30% too narrow, by our tests."], "caution": "Some of these results are doubtful; see the notes after them.", "values": {"refractive_index_at_long_wavelengths": 2.47, "electronic_permittivity": 6.11, "refractive_index_at_589_nm": 2.71, "refractive_index_at_589_nm_by_polarisation": {"along a": 2.73, "along b": 2.68, "along c": 2.71}, "birefringence_at_long_wavelengths": 0.063, "birefringence_at_589_nm": 0.057, "abbe_number": null, "onset_of_direct_absorption_at_1_per_μm_eV": 2.2, "onset_above_band_gap_eV": 0.11, "onset_of_direct_absorption_at_10_per_μm_eV": 3.5, "direct_absorption_at_589_nm_per_μm": 0.23, "efficiency_of_an_ideal_solar_cell_0.5_μm_thick_by_direct_absorption_percent": 17.4}, "structure": {"cell": {"a": 4.232, "b": 18.725, "c": 13.304}, "sites": [["Ba", "4a", 0, 0.1179, 0], ["Ba", "4a", 0, 0.1337, 0.3692], ["Lu", "4a", 0, 0.211, 0.664], ["In", "4a", 0, 0.4477, 0.2447], ["Se", "4a", 0, 0.052, 0.6304], ["Se", "4a", 0, 0.291, 0.0274], ["Se", "4a", 0, 0.3116, 0.31], ["Se", "4a", 0, 0.3547, 0.6816], ["Se", "4a", 0, 0.4949, 0.9159]], "relaxed_in": "r²SCAN+rVV10", "starting_structure": "a calculated one from the Open Quantum Materials Database"}, "ground_state": {"method": "r²SCAN+rVV10", "program": "dft", "energy_above_hull_meV_per_atom": 0, "magnetic_order": "none"}, "notes_on_the_results": {"notes": ["Every transition is moved up by 0.46 eV, which makes the least direct gap 2.09 eV, as in HSE06. That is also its band gap.", "The transition across r²SCAN+rVV10's least direct gap, at Γ, is allowed: its Kane energy 2|p|²/m is 1.20 eV, as a mean over polarisations (0.00 along a, 3.6 along b and 0.00 along c). Another strong transition lies only 0.10 eV higher, and isn't counted.", "Some polarisation reaches 1 per μm at 2.12 eV, and at 2.24 eV all of them do, a spread of 0.12 eV. By axis, it is first reached at 2.21 eV along a, 2.12 eV along b and 2.24 eV along c.", "Up to 9 eV, the mean ε₂, smoothed by 0.1 eV, has a peak of 9.0 at 5.9 eV.", "Light of 589 nm lies above the direct gap, so the index there is the real part of a complex one, which we haven't tested and which can change fast with the wavelength. The mean index rises by 0.1417 from 656 to 486 nm, for an Abbe number of 12.1, which doesn't count, since the crystal absorbs at or near those wavelengths.", "Sunlight (AM1.5G) offers 12.8 mA/cm² above the band gap of 2.09 eV, of which a film 500 nm thick on a mirror, with no reflection at its front, absorbs 10.6. With only the radiative loss of a perfect absorber with that gap, a film's efficiency would be 17.4%.", "Spin–orbit coupling, which is left out, narrows the least direct gap by 0.13 eV, and may move the onsets by as much."]}, "run_times": {"this_property": ["HSE06 single point with band energies (18 atoms, 20 k-points, bands at 2 k-points): 32 s on 32 vCPUs (AMD EPYC).", "r²SCAN+rVV10 single point with independent-particle optics (18 atoms, 40 k-points, 20-point k-mesh for the optics, 261 bands, k·p interpolation between the k-points): 3.3 min on 4 vCPUs (AMD EPYC).", "r²SCAN+rVV10 single point with independent-particle optics (18 atoms, 40 k-points, 1 k-point for the optics, 64 empty bands): 2.2 min on 4 vCPUs (Intel Xeon).", "Together these used 39 vCPU-minutes."]}}